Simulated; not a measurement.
{"formula": "Mo2O2(PO4)(P2O7)", "space_group": "P-1", "property": "electric field gradients and quadrupole couplings", "method": {"name": "r²SCAN+U (U = 2.7 eV on Mo)", "program": "dft", "known_error": "In our tests on 74 crystals, none a known magnet or with a U, 83 quadrupole couplings lay typically 10% from the measured ones, but small ones can be far off, and in four salts with nearly degenerate d orbitals Fe's Mössbauer splittings were mostly 1.6 to 3 times too large."}, "notes": ["The gradients are for atoms at rest. Vzz is the tensor's principal value of largest size. A coupling is the size of eQVzz/h, for the isotope's tabulated quadrupole moment Q (Stone, IAEA, INDC(NDS)-0833, 2021). A site's number counts its element's sites in the structure's order.", "The gradients are those of the magnetic state, whose order, uneven filling of the orbitals or slight distortion can give a site a gradient or an asymmetry that the structure's symmetry forbids. Where it makes a site's atoms differ, the largest is given. An NQR line leaves out the hyperfine field of that order, which would split it.", "The remaining notes are on the crystal's structure and ground state.", "The gap in r²SCAN+U may be too narrow, but a U on Mo or W can also open a gap in a crystal that is really a metal.", "r²SCAN+U can choose the wrong magnetic order, or give one to a crystal that really has none.", "A U can give moments to a compound with one d electron that really has none, as it does the metal SrVO₃, and VO₂, whose ions really pair."], "caution": "The crystal's structure or ground state is in some doubt; see the notes after the results.", "structure": {"cell": {"a": 6.346, "b": 7.489, "c": 11.424, "alpha": 77.24, "beta": 86.49, "gamma": 77.95}, "sites": [["Mo", "2i", 0.1932, 0.2033, 0.1004], ["Mo", "2i", 0.2499, 0.1957, 0.5964], ["P", "2i", 0.1163, 0.4585, 0.321], ["P", "2i", 0.2557, 0.7879, 0.3336], ["P", "2i", 0.2729, 0.947, 0.8863], ["O", "2i", 0.0695, 0.7938, 0.4238], ["O", "2i", 0.1073, 0.8204, 0.8916], ["O", "2i", 0.1113, 0.4622, 0.6487], ["O", "2i", 0.1325, 0.3558, 0.216], ["O", "2i", 0.1762, 0.372, 0.9771], ["O", "2i", 0.2342, 0.1146, 0.7841], ["O", "2i", 0.2501, 0.3314, 0.4232], ["O", "2i", 0.2387, 0.6251, 0.2648], ["O", "2i", 0.2397, 0.967, 0.2412], ["O", "2i", 0.2558, 0.0062, 1.008], ["O", "2i", 0.3293, 0.9747, 0.5855], ["O", "2i", 0.4692, 0.7261, 0.3966], ["O", "2i", 0.4963, 0.8192, 0.8819]], "relaxed_in": "r²SCAN+U (U = 2.7 eV on Mo)", "starting_structure": "a calculated one from the Materials Project"}, "values": {"sites": {"Mo1": {"Vzz_1e21_V_per_m2": -13.0, "asymmetry": 0.18, "isotope": "95Mo", "quadrupole_coupling_size_MHz": 6.91, "highest_NQR_line_MHz": 2.06}, "Mo2": {"Vzz_1e21_V_per_m2": -4.84, "asymmetry": 0.53, "isotope": "95Mo", "quadrupole_coupling_size_MHz": 2.57, "highest_NQR_line_MHz": 0.735}, "P1": {"Vzz_1e21_V_per_m2": -4.55, "asymmetry": 0.75}, "P2": {"Vzz_1e21_V_per_m2": 5.04, "asymmetry": 0.24}, "P3": {"Vzz_1e21_V_per_m2": -2.32, "asymmetry": 0.51}, "O1": {"Vzz_1e21_V_per_m2": 9.73, "asymmetry": 0.33, "Vzz_axis": "at 16° to its shortest bond (to P)", "isotope": "17O", "quadrupole_coupling_size_MHz": 6.02, "highest_NQR_line_MHz": 1.77}, "O2": {"Vzz_1e21_V_per_m2": 10.6, "asymmetry": 0.33, "Vzz_axis": "towards a neighbouring P", "isotope": "17O", "quadrupole_coupling_size_MHz": 6.56, "highest_NQR_line_MHz": 1.93}, "O3": {"Vzz_1e21_V_per_m2": 8.81, "asymmetry": 0.29, "Vzz_axis": "towards a neighbouring P", "isotope": "17O", "quadrupole_coupling_size_MHz": 5.45, "highest_NQR_line_MHz": 1.61}, "O4": {"Vzz_1e21_V_per_m2": 10.6, "asymmetry": 0.34, "Vzz_axis": "towards a neighbouring P", "isotope": "17O", "quadrupole_coupling_size_MHz": 6.56, "highest_NQR_line_MHz": 1.93}, "O5": {"Vzz_1e21_V_per_m2": -5.5, "asymmetry": 0.09, "Vzz_axis": "towards a neighbouring Mo", "isotope": "17O", "quadrupole_coupling_size_MHz": 3.4, "highest_NQR_line_MHz": 1.02}, "O6": {"Vzz_1e21_V_per_m2": 10.3, "asymmetry": 0.11, "Vzz_axis": "towards a neighbouring P", "isotope": "17O", "quadrupole_coupling_size_MHz": 6.35, "highest_NQR_line_MHz": 1.9}, "O7": {"Vzz_1e21_V_per_m2": 10.5, "asymmetry": 0.14, "Vzz_axis": "towards a neighbouring P", "isotope": "17O", "quadrupole_coupling_size_MHz": 6.53, "highest_NQR_line_MHz": 1.95}, "O8": {"Vzz_1e21_V_per_m2": 12.8, "asymmetry": 0.61, "Vzz_axis": "at 28° to its shortest bond (to P)", "isotope": "17O", "quadrupole_coupling_size_MHz": 7.92, "highest_NQR_line_MHz": 2.24}, "O9": {"Vzz_1e21_V_per_m2": 9.84, "asymmetry": 0.11, "Vzz_axis": "towards a neighbouring P", "isotope": "17O", "quadrupole_coupling_size_MHz": 6.09, "highest_NQR_line_MHz": 1.82}, "O10": {"Vzz_1e21_V_per_m2": 10.6, "asymmetry": 0.34, "Vzz_axis": "towards a neighbouring P", "isotope": "17O", "quadrupole_coupling_size_MHz": 6.54, "highest_NQR_line_MHz": 1.92}, "O11": {"Vzz_1e21_V_per_m2": -5.21, "asymmetry": 0.14, "Vzz_axis": "at 15° to its shortest bond (to Mo)", "isotope": "17O", "quadrupole_coupling_size_MHz": 3.22, "highest_NQR_line_MHz": 0.963}, "O12": {"Vzz_1e21_V_per_m2": 10.4, "asymmetry": 0.19, "Vzz_axis": "towards a neighbouring P", "isotope": "17O", "quadrupole_coupling_size_MHz": 6.47, "highest_NQR_line_MHz": 1.93}, "O13": {"Vzz_1e21_V_per_m2": 10.7, "asymmetry": 0.45, "Vzz_axis": "towards a neighbouring P", "isotope": "17O", "quadrupole_coupling_size_MHz": 6.6, "highest_NQR_line_MHz": 1.91}}}, "ground_state": {"method": "r²SCAN+U", "program": "dft", "energy_above_hull_meV_per_atom": 3, "magnetic_order": "ferromagnetic", "kind_of_order_is_decided_in_this_method": false}, "notes_on_the_results": {"notes": ["By Löwdin's projections, O13's p orbital along the axis of Vzz holds 1.52 electrons, and the two across it 1.75 each on average; O2's p orbital along the axis of Vzz holds 1.52 electrons, and the two across it 1.75 each on average; O8's p orbital along the axis of Vzz holds 1.48 electrons, and the two across it 1.80 each on average. These counts move charge from anions to cations, so they compare only between sites with like neighbours, and to about 0.03 electron. In our tests such counts followed large changes of a gradient, but not always those of about 10%.", "The remaining notes are on the crystal's structure and ground state.", "Started from a learned potential's guess instead, DFT relaxes the crystal into another form, with space group P-1 and 14.20 Å³ per atom, which is 4 meV per atom lower.", "The magnetic order is undecided, since the lowest states are too close to rank with confidence.", "The gap depends on the order: in r²SCAN+U and on the same k-points, another state, with opposed spins and no net moment, has a gap that is 0.07 eV wider.", "The electrons with a U may settle in several states, and this is the lowest that a search found in this cell."]}, "run_times": {"this_property": ["r²SCAN+U single point with electric field gradients (36 atoms, 90 k-points, spin-polarised): 60 s on 16 vCPUs (Intel Xeon).", "r²SCAN+U single point (36 atoms, 90 k-points, spin-polarised): 2.4 min on 16 vCPUs (Intel Xeon).", "Together these used 55 vCPU-minutes."]}}